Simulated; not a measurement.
{"formula": "K2AlBr5", "space_group": "I4mm", "property": "refractive index and optical absorption", "method": {"name": "r²SCAN+rVV10 by independent particles, moved to HSE06's gap, without excitons, local fields, phonons or spin–orbit coupling", "program": "dft", "known_error": "In our tests on 54 crystals with direct gaps over 1.2 eV, it missed the refractive index measured below the gap by 3% on average, while Abbe numbers were about a quarter too high, and absorption near the edge was often only half the measured."}, "notes": ["The onsets rest on HSE06's gap, which is too narrow in such halides, and leave out excitons, which lower a real edge and so take back part of that error. In our tests on five, that gap lay from 1.5 eV under the measured edge of absorption to 0.3 above it.", "The remaining notes are on the crystal's structure and ground state.", "The gap of a halide in r²SCAN+rVV10 is typically 25 to 35% too narrow, by our tests."], "caution": "Some of these results are doubtful; see the notes after them.", "structure": {"cell": {"a": 7.617, "c": 9.231}, "sites": [["K", "4b", 0, 0.5, 0], ["Al", "2a", 0, 0, 0.2043], ["Br", "2a", 0, 0, 0.955], ["Br", "8c", 0.2234, 0.2234, 0.2579]], "relaxed_in": "r²SCAN+rVV10", "starting_structure": "a calculated one from the Alexandria database"}, "values": {"refractive_index_at_long_wavelengths": 1.71, "electronic_permittivity": 2.93, "refractive_index_at_589_nm": 1.74, "refractive_index_at_589_nm_by_polarisation": {"across c": 1.76, "along c": 1.71}, "birefringence_at_long_wavelengths": 0.046, "birefringence_at_589_nm": 0.051, "abbe_number": 35, "onset_of_direct_absorption_at_1_per_μm_eV": 4.74, "onset_above_band_gap_eV": 0.26, "onset_of_direct_absorption_at_10_per_μm_eV": 5.77, "direct_absorption_at_589_nm_per_μm": 0, "efficiency_of_an_ideal_solar_cell_0.5_μm_thick_by_direct_absorption_percent": 0.0}, "ground_state": {"method": "r²SCAN+rVV10", "program": "dft", "energy_above_hull_meV_per_atom": 75, "magnetic_order": "none"}, "notes_on_the_results": {"notes": ["Every transition is moved up by 0.67 eV, which makes the least direct gap 4.49 eV, as in HSE06. That is also its band gap.", "The transition across r²SCAN+rVV10's least direct gap, at Γ, is forbidden or nearly so: its Kane energy 2|p|²/m is under 0.01 eV. The first transition at that point whose mean Kane energy is 1 eV or more lies 0.10 eV higher.", "Some polarisation reaches 1 per μm at 4.65 eV, and at 5.25 eV all of them do, a spread of 0.59 eV. By axis, it is first reached at 4.65 eV across c and 5.25 eV along c.", "Up to 11 eV, the mean ε₂, smoothed by 0.1 eV, has peaks of 0.95 at 6.1 eV and 6.2 at 8.5 eV.", "Spin–orbit coupling, which is left out, narrows the band gap by 0.06 eV, and may move the onsets by as much."]}, "run_times": {"this_property": ["HSE06 single point with band energies (8 atoms, 3×3×3 k-mesh, bands at 4 k-points): 12 s on 16 vCPUs (Intel Xeon).", "r²SCAN+rVV10 single point with independent-particle optics (8 atoms, 75 k-points, 75 bands, k·p interpolation between the k-points): 38 s on 4 vCPUs (Intel Xeon).", "r²SCAN+rVV10 single point with independent-particle optics (8 atoms, 75 k-points, 1 k-point for the optics, 23 empty bands): 22 s on 4 vCPUs (Intel Xeon).", "Together these used 7.2 vCPU-minutes."]}}